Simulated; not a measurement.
{"formula": "ZrFeZn", "space_group": "Imma", "property": "magnetic ground state among collinear orders", "method": {"name": "r²SCAN", "program": "dft", "known_error": "On metals of V to Ni other than oxides and halides in our tests, it told rightly whether a magnet has a net moment or is an antiferromagnet in 82 of 96, made strong magnets' net moments 14% too large on average, and gave moments to 13 of 22 that have no magnetic order. Its competing phases and elements may have used any of our builds. Put on one zero, their energies agreed within 0.13 meV per atom in nine of ten, but about one magnetic run in fifty ended in another state."}, "notes": ["The moments are spins alone, and a site's is that within a sphere whose radius is about 0.4 of its atom's shortest bond.", "Moments that are too large can reverse the polarisation's sign, as they do in iron.", "r²SCAN puts the magnetic metals Cr, Fe and Co too low in energy beside many of their compounds, so one that has been made can seem unstable, most of all where that element is among its competing phases.", "In our tests r²SCAN made most magnetic metals' net moments too large, a few by over half. A weak moment can be several times too large, and even a large one may not be real."], "caution": "Some of these results are doubtful; see the notes after them.", "structure": {"cell": {"a": 5.062, "b": 5.127, "c": 7.315}, "sites": [["Zr", "4e", 0, 0.25, 0.621], ["Fe", "4c", 0.25, 0.25, 0.25], ["Zn", "4a", 0, 0, 0]], "relaxed_in": "r²SCAN", "starting_structure": "a calculated one from the Alexandria database"}, "values": {"magnetic_order": "ferrimagnetic", "kind_of_order_is_decided_in_this_method": true, "net_moment_μB_per_formula_unit": 1.41, "magnetisation_T": 0.34, "site_moments_μB": {"Zr": -0.64, "Fe": 2.61, "Zn": -0.04}, "spin_polarisation_at_fermi_level_percent": -18, "list_of_orders": [{"order": "parallel spins on Fe with Zr opposed", "energy_meV_per_magnetic_atom": 0}, {"order": "spins opposed in none of the Fe–Fe pairs at 2.53 Å and all at 4.47 Å", "energy_meV_per_magnetic_atom": 14.1}, {"order": "spins opposed in none of the Fe–Fe pairs at 2.53 Å and 1/4 at 4.47 Å", "energy_meV_per_magnetic_atom": 15.1}, {"order": "spins opposed in none of the Fe–Fe pairs at 2.53 Å and half at 4.47 Å", "energy_meV_per_magnetic_atom": 21}, {"order": "spins opposed in all of the Fe–Fe pairs at 2.53 Å and half at 4.47 Å", "energy_meV_per_magnetic_atom": 240}]}, "ground_state": {"method": "r²SCAN", "program": "dft", "energy_above_hull_meV_per_atom": 106}, "notes_on_the_results": {"notes": ["By their coarse meshes of k-points, the list's energies can be several meV off.", "The polarisation is averaged over about 0.1 eV, and is negative since it favours the minority spin.", "This is the lowest state found from 11 collinear starts. The list's distances and energies, per Fe, are from rougher runs with fewer k-points, on the structure relaxed from parallel spins. With the two compared states relaxed and with the full k-points, the best other state whose large spins aren't parallel lies 9.9 meV per Fe higher. The list leaves out further states, from +94 up."]}}